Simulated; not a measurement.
{"title": "On fluorinated anatase TiO₂(101), with 10.3 F per nm², one Ti atom takes 3 Me₂amd in exchange for the surface's halide", "sort": "ligand exchange", "process": "A model of a step in thermal atomic layer etching. Materials and reagents are varied systematically, so this pair needn't be a known or workable etch.", "surface": "fluorinated anatase TiO₂(101), with 10.3 F per nm². The reacting atom is one of the top Ti atoms, chosen for its bonds to F. It starts with 4 O and 2 F as neighbours, of which 1 F is terminal.", "notation": "Each energy is that of its equation's right side less the left, so it's negative where energy is released. What isn't in square brackets is a gas. Me₂amd is N,N'-dimethylacetamidinate.", "series": [{"series": "On fluorides and fluorinated surfaces, a metal atom takes 3 Me₂amd in exchange for the surface's halide", "what_changes": "the surface", "here": "fluorinated anatase TiO₂(101), with 10.3 F per nm²"}, {"series": "On fluorinated anatase TiO₂(101), with 10.3 F per nm², one Ti atom takes 3 of an anionic ligand in exchange for the surface's halide", "what_changes": "the ligand", "here": "Me₂amd"}, {"series": "On fluorinated anatase TiO₂(101), with 10.3 F per nm², one Ti atom takes one Me₂amd after another", "what_changes": "their number", "here": 3}], "method": {"slab": "The slab was cut from the bulk crystal, with 4 corrugated layers, of which the lowest is held. Some of the top layer's O were each exchanged for two F, at places that were sought with the learned potential PET-MAD and ranked in r²SCAN+rVV10. Its back has the same ending, which is held too. For this record DFT relaxed all but the 42 held atoms of the slab's 156 (Ti₄₈O₈₄F₂₄), in a periodic cell of 11.33 by 10.25 Å at 90° (1.16 nm²) that is 35 Å high.", "dft": "Plane-wave PAW DFT in our DFT code, with a cutoff of 570 eV (around which the plane waves fade out), a 2×2 mesh of k-points shifted from Γ by 0.5 and 0.5 of a step, Gaussian smearing of 0.02 eV and a dipole correction. Each gas is one molecule in a box, at the same cutoff. Structures were converged on r²SCAN+rVV10's own forces, to 0.03 eV/Å unless a doubt says otherwise, by our optimiser, in which a learned potential only chooses the next point. Each energy is then a single point with a search for lower electronic states, magnetic ones included. The values in HSE06-D3(BJ), rev-vdW-DF2, RPBE and ωB97M-V are such single points on r²SCAN+rVV10's structures, and not those methods' own minima or saddles. RPBE has no dispersion term, so can put a state that dispersion binds, as it does a large adsorbed molecule, far too high.", "search": "Each changed surface was searched with the potential PET-MAD-S 1.6, learned from r²SCAN without spin, with D3(BJ) added, in 432 to 576 relaxations from random starts, short hot dynamics, ligands placed anew and hops of anions. Only forms in which every ligand is whole and bonded to the reacting atom, and no other metal atom has moved by over 1.6 Å, were counted. Those counts include a deeper search, from new starts and with more moves of anions, for the surface with 2 Me₂amd on its Ti atom and 2 F fewer, the surface with 3 Me₂amd on its Ti atom and 3 F fewer and the surface without its Ti atom and 4 F. The vacancy was also searched without the limit on moves, which found nothing over 0.1 eV below the given form. More starts were then made from these states' forms and their relatives' (with other ligands, or more or fewer, on this slab or a like one), and most were first relaxed and ranked with a second learned potential. Such a start led DFT to the given form of [the surface with 3 Me₂amd on its Ti atom and 3 F fewer] and [the surface without its Ti atom and 4 F]. This record's counts and times leave out that ranking, and the starts that weren't kept. Molecules' shapes and spins were searched with the learned potential OrbMol-v2. DFT relaxed the lowest one or few of each, and its own lowest is given. A lower form may exist."}, "known_errors": ["This sort missed our check against the temperatures at which chlorosilanes and TiCl₄ begin to etch fluoride powders, which tests only an order. Over 17 cases, the energy of an atom's whole removal from one flat face in r²SCAN+rVV10 put 28 of 38 like pairs (74%) in the measured order, where the mark was 75% and chance gives 50%. Those cases rest on seven slabs, and no other ligand or sort of surface was tested.", "A search with twice the effort and another seed led DFT to a form of one of the changed surfaces over 0.1 eV lower in 11 of 46 repeated cases (by up to 1.33 eV). Those repeats were made without any deeper search. On halides, slabs with 1.5 to 2.1 times the atoms changed 12 cases' energies by 0.076 eV on average (2.1% of their mean size), and by at most 0.22. VASP, on the same structures and where it found the same total moments, changed 26 cases' energies by 0.035 eV on average (1.3% of their mean size), and by at most 0.18. A finer k-mesh changed 24 cases' energies by 0.007 eV on average (0.2% of their mean size), and by at most 0.08.", "With two or more ligands on the atom, one search alone can miss a far lower form. ", "Molecules and crystals passed our check of the changes between like cases, against measured or tabulated enthalpies, which include the vibrations that these energies lack. r²SCAN+rVV10's mean errors, with their shares of the enthalpies' mean size, were 0.17 eV (5%) for 19 sublimations of halides, 0.10 eV (9%) for 13 gaseous dimers and adducts, 0.31 eV (33%) for 9 gas reactions that each exchange two to four F for Cl (half of it from InF₃ alone) and 0.33 eV (35%) for 4 reactions that form gaseous acetylacetonates. In the first two groups its values mostly lie above the enthalpies. On r²SCAN+rVV10's structures the four shares were 4, 8, 50 and 52% in HSE06-D3(BJ); 11, 10, 39 and 46% in rev-vdW-DF2; 43, 42, 41 and 53% in RPBE; 4, 5, 35 and 24% in ωB97M-V.", "Energies are electronic ones, extrapolated to no smearing, with no zero-point, thermal or entropy terms and no spin–orbit coupling. They hold for this slab and coverage, and the slab's size wasn't varied for this case.", "These are differences between minima. No barrier was calculated, nor any decomposition of the ligands, and each gas is the one written molecule, though some would condense or form larger ones."], "doubts": ["Some of these results are doubtful; see the notes after them."], "values": [{"quantity": "energy to take up the last ligand from its acid", "definition": "[the surface with 2 Me₂amd on its Ti atom and 2 F fewer] + H(Me₂amd) → [the surface with 3 Me₂amd on its Ti atom and 3 F fewer] + HF", "eV": {"r²SCAN+rVV10": 1.19, "HSE06-D3(BJ)": 0.96, "rev-vdW-DF2": 1.01, "RPBE": 1.61, "ωB97M-V": 1.01}, "agreement": "The 4 methods with dispersion agree on the sign, and span 0.23 eV, or 19% of r²SCAN+rVV10's value. RPBE, without dispersion, has the same sign as r²SCAN+rVV10."}, {"quantity": "energy for the atom to leave with its ligands", "definition": "[the surface with 3 Me₂amd on its Ti atom and 3 F fewer] → [the surface without its Ti atom and 4 F] + TiF(Me₂amd)₃", "eV": {"r²SCAN+rVV10": 3.33, "HSE06-D3(BJ)": 3.57, "rev-vdW-DF2": 2.76, "RPBE": -0.37, "ωB97M-V": 3.47}, "agreement": "The 4 methods with dispersion agree on the sign, and span 0.81 eV, or 24% of r²SCAN+rVV10's value. RPBE, without dispersion, has the opposite sign to r²SCAN+rVV10."}, {"quantity": "energy for the atom to leave as its plain halide", "definition": "[the starting surface] → [the surface without its Ti atom and 4 F] + TiF₄", "eV": {"r²SCAN+rVV10": 3.5, "HSE06-D3(BJ)": 3.53, "rev-vdW-DF2": 2.78, "RPBE": 1.11, "ωB97M-V": 3.47}, "agreement": "The 4 methods with dispersion agree on the sign, and span 0.75 eV, or 21% of r²SCAN+rVV10's value. RPBE, without dispersion, has the same sign as r²SCAN+rVV10."}, {"quantity": "energy of the whole removal from this site", "definition": "[the starting surface] + 3 H(Me₂amd) → [the surface without its Ti atom and 4 F] + TiF(Me₂amd)₃ + 3 HF", "eV": {"r²SCAN+rVV10": 5.33, "HSE06-D3(BJ)": 5.27, "rev-vdW-DF2": 4.63, "RPBE": 4.24, "ωB97M-V": 5.24}, "agreement": "The 4 methods with dispersion agree on the sign, and span 0.70 eV, or 13% of r²SCAN+rVV10's value. RPBE, without dispersion, has the same sign as r²SCAN+rVV10."}], "notes": ["In the search for the surface with 2 Me₂amd on its Ti atom and 2 F fewer, the learned potential met a form 0.24 eV below its own lowest, in which a ligand was no longer bonded to the reacting atom, and which DFT didn't calculate. That form was passed over, so the state may be metastable.", "With 2 Me₂amd, a ligand is mainly bonded to a neighbouring Ti atom.", "In the search for the surface with 3 Me₂amd on its Ti atom and 3 F fewer, the learned potential met a form 0.53 eV below the given one, in which a ligand was no longer bonded to the reacting atom, and which DFT didn't calculate. That form was passed over, so the state may be metastable.", "With 3 Me₂amd, 1 of the surface's own O has changed site. That state's energy includes this, on which the methods can differ much.", "With 3 Me₂amd, the Ti atom has moved 4.1 Å from its site, and is already partly removed.", "Around the vacancy, 1 of the surface's own O has changed site. That state's energy includes this, on which the methods can differ much."], "states": {"about": "All of these are r²SCAN+rVV10's, unless a key names another method. An atom's number is its place in the cell, and a bonded neighbour is any atom within about 1.3 times the sum of the covalent radii. A slab's gap and edges are those of the whole thin slab at its k-points, surface states and underside included, so they aren't the material's own. Those points omit Γ, so they can overstate even the slab's gap, and serve only to compare states. Where a molecule has no bound empty level, its LUMO is a state of its box. The dipole is the whole cell's, and is positive where its positive end is on top. Numbers differ from state to state. Positions are those of the reacting atom, its ligands and their bonded neighbours, or of the atoms around a vacancy, with the vacuum along +z.", "each": [{"state": "the starting surface", "formula": "Ti₄₈O₈₄F₂₄", "bonded_neighbours_Å": {"Ti144": "F156 1.75, F150 1.99, O138 1.93, O137 1.93, O131 1.97, O118 2.07"}, "bonds_that_tie_it_to_the_surface_Å": {"Ti144": [1.93, 1.93, 1.97, 1.99, 2.07]}, "bader_charges_e": {"Ti144": 2.42}, "gap_eV": {"r²SCAN+rVV10": 2.98, "HSE06-D3(BJ)": 4.13}, "band_edges_from_the_vacuum_eV": {"r²SCAN+rVV10": {"highest_filled": -9.61, "lowest_empty": -6.63}, "HSE06-D3(BJ)": {"highest_filled": -10.48, "lowest_empty": -6.35}}, "dipole_e_Å": -0.02, "positions_Å": "O118 7.54 7.32 17.61; O131 7.54 4.38 18.50; O137 9.43 5.88 19.04; O138 5.65 5.88 19.03; Ti144 7.54 6.17 19.33; F150 7.54 8.07 19.91; F156 7.54 5.75 21.02"}, {"state": "the surface with 2 Me₂amd on its Ti atom and 2 F fewer", "formula": "Ti₄₈C₈H₁₈N₄O₈₄F₂₂", "other_starts_relaxed_by_dft_lie_higher_by_eV": [0.0, 0.07, 0.08], "bonded_neighbours_Å": {"Ti144": "O137 1.96, O138 2.10, O131 2.18, N155 2.00, N159 2.14, N170 2.42, F149 2.01, C157 2.52"}, "bonds_that_tie_it_to_the_surface_Å": {"Ti144": [1.96, 2.01, 2.1, 2.18]}, "ligands'_bonds_to_metal_atoms_Å": ["Me₂amd: N155–Ti144 2.00, C157–Ti144 2.52, N159–Ti144 2.14", "Me₂amd: N170–Ti144 2.42, N174–Ti141 1.95"], "rise_from_its_starting_place_Å": 0.75, "bader_charges_e": {"Ti144": 2.3, "N155": -1.27, "N159": -1.31, "N170": -1.23, "N174": -1.24, "sum over the ligands": -0.55}, "gap_eV": {"r²SCAN+rVV10": 1.2, "HSE06-D3(BJ)": 2.09}, "dipole_e_Å": 1.62}, {"state": "the surface with 3 Me₂amd on its Ti atom and 3 F fewer", "formula": "Ti₄₈C₁₂H₂₇N₆O₈₄F₂₁", "other_starts_relaxed_by_dft_lie_higher_by_eV": [0.26, 0.26, 0.26, 0.55], "bonded_neighbours_Å": {"Ti144": "N154 2.02, N173 2.08, N158 2.10, N169 2.14, N188 2.14, N184 2.26, O137 2.04, C156 2.51, C186 2.56, C171 2.56"}, "bonds_that_tie_it_to_the_surface_Å": {"Ti144": [2.04]}, "ligands'_bonds_to_metal_atoms_Å": ["Me₂amd: N154–Ti144 2.02, C156–Ti144 2.51, N158–Ti144 2.10", "Me₂amd: N169–Ti144 2.14, N173–Ti144 2.08", "Me₂amd: N184–Ti140 2.21, N184–Ti144 2.26, N188–Ti144 2.14"], "rise_from_its_starting_place_Å": 2.63, "bader_charges_e": {"Ti144": 2.2, "N154": -1.3, "N158": -1.29, "N169": -1.31, "N173": -1.3, "N184": -1.29, "N188": -1.31, "sum over the ligands": -1.22}, "gap_eV": {"r²SCAN+rVV10": 1.24, "HSE06-D3(BJ)": 2.13}, "band_edges_from_the_vacuum_eV": {"r²SCAN+rVV10": {"highest_filled": -4.59, "lowest_empty": -3.35}, "HSE06-D3(BJ)": {"highest_filled": -5.12, "lowest_empty": -2.99}}, "dipole_e_Å": 2.1, "positions_Å": "O137 3.96 7.94 20.10; Ti140 3.80 6.15 19.26; Ti144 4.65 7.45 21.96; N154 6.46 8.33 21.76; C155 7.72 8.19 21.07; C156 6.17 9.35 22.58; C157 7.20 10.22 23.21; N158 4.87 9.36 22.78; C159 4.18 10.22 23.70; H160 7.61 7.43 20.29; H161 8.01 9.15 20.65; H162 8.56 7.88 21.71; H163 7.67 9.68 24.03; H164 6.77 11.14 23.60; H165 7.97 10.48 22.49; H166 4.76 11.11 23.93; H167 3.24 10.54 23.25; H168 3.96 9.71 24.64; N169 2.72 7.76 22.83; C170 1.42 8.32 22.59; C171 3.09 7.25 23.98; C172 2.19 7.12 25.16; N173 4.36 6.83 23.92; C174 5.03 6.15 25.00; H175 1.39 8.74 21.60; H176 1.18 9.13 23.30; H177 0.63 7.56 22.66; H178 1.43 6.36 24.97; H179 2.74 6.85 26.07; H180 1.67 8.06 25.33; H181 5.95 5.71 24.62; H182 4.43 5.35 25.44; H183 5.32 6.84 25.81; N184 3.71 5.48 21.36; C185 2.47 4.99 21.95; C186 4.85 4.90 21.85; C187 4.82 3.56 22.51; N188 5.87 5.70 21.75; C189 7.23 5.31 22.04; H190 1.65 5.66 21.70; H191 2.21 4.00 21.59; H192 2.55 4.95 23.04; H193 5.78 3.07 22.47; H194 4.52 3.69 23.55; H195 4.09 2.92 22.02; H196 7.30 4.31 22.47; H197 7.83 5.32 21.12; H198 7.69 6.02 22.73"}, {"state": "H(Me₂amd)", "formula": "C₄H₁₀N₂", "other_starts_relaxed_by_dft_lie_higher_by_eV": [0.05], "bonded_neighbours_Å": {"H1": "N2 1.00"}, "bader_charges_e": {"H1": 0.39, "N6": -1.24}}, {"state": "HF", "formula": "HF", "bonded_neighbours_Å": {"H1": "F2 0.92"}, "bader_charges_e": {"H1": 0.72, "F2": -0.72}}, {"state": "the surface without its Ti atom and 4 F", "formula": "Ti₄₇O₈₄F₂₀", "other_starts_relaxed_by_dft_lie_higher_by_eV": [0.09, 0.11, 0.27], "bonded_neighbours_Å": {"F151": "Ti123 1.98, Ti141 2.00", "O138": "Ti121 1.79, Ti140 1.85", "O118": "Ti124 1.79, Ti108 1.86", "O131": "Ti123 1.77, Ti121 1.84", "Ti123": "O131 1.77, O111 1.88, O115 1.97, O130 2.08, F151 1.98, F147 1.98", "Ti124": "O114 1.78, O118 1.79, O129 1.93, O127 1.93, O135 2.14", "Ti140": "O120 1.80, O137 1.84, O138 1.85, O134 1.94, O128 2.07", "Ti141": "F148 1.76, F151 2.00, F144 2.04, O134 1.86, O130 1.89, O117 2.06"}, "gap_eV": {"r²SCAN+rVV10": 2.94, "HSE06-D3(BJ)": 4.1}, "dipole_e_Å": 0.5, "positions_Å": "O118 18.85 7.41 17.59; Ti123 9.31 3.95 18.30; Ti124 18.87 9.12 18.12; O131 7.54 3.99 18.49; O138 16.89 5.73 19.19; Ti140 15.12 6.24 19.05; Ti141 11.41 6.06 19.31; F151 9.44 5.80 19.01"}, {"state": "TiF(Me₂amd)₃", "formula": "TiC₁₂H₂₇N₆F", "other_starts_relaxed_by_dft_lie_higher_by_eV": [0.02], "bonded_neighbours_Å": {"Ti1": "F2 1.81, N37 2.11, N18 2.11, N7 2.13, N33 2.15, N3 2.16, N22 2.18, C20 2.50, C35 2.52, C5 2.59"}, "bader_charges_e": {"Ti1": 2.25, "F2": -0.68, "N3": -1.3, "N7": -1.3, "N18": -1.25, "N22": -1.28, "N33": -1.28, "N37": -1.28}, "homo_lumo_gap_eV": {"r²SCAN+rVV10": 2.71, "HSE06-D3(BJ)": 3.83}, "positions_Å": "Ti1 11.10 10.57 9.56; F2 12.27 10.48 10.94; N3 9.10 10.76 8.76; C4 8.41 11.05 7.54; C5 8.58 11.02 9.95; C6 7.16 11.47 10.16; N7 9.48 10.88 10.91; C8 9.24 11.06 12.31; H9 8.94 10.58 6.71; H10 8.37 12.13 7.33; H11 7.38 10.67 7.53; H12 6.47 10.76 9.71; H13 6.92 11.57 11.22; H14 7.00 12.43 9.67; H15 8.51 10.34 12.70; H16 8.88 12.07 12.56; H17 10.17 10.91 12.84; N18 12.52 11.66 8.44; C19 13.89 11.27 8.16; C20 12.28 12.74 9.19; C21 13.34 13.71 9.60; N22 11.04 12.75 9.62; C23 10.58 13.70 10.59; H24 14.36 11.95 7.45; H25 14.51 11.23 9.06; H26 13.88 10.27 7.73; H27 13.85 13.32 10.49; H28 12.92 14.68 9.86; H29 14.09 13.84 8.82; H30 9.50 13.60 10.72; H31 11.04 13.57 11.58; H32 10.77 14.73 10.27; N33 10.55 8.52 9.87; C34 9.55 7.85 10.66; C35 10.72 8.28 8.59; C36 10.00 7.20 7.83; N37 11.52 9.18 8.03; C38 11.70 9.26 6.61; H39 9.68 8.14 11.70; H40 9.64 6.76 10.60; H41 8.53 8.12 10.36; H42 9.05 7.60 7.47; H43 10.58 6.88 6.96; H44 9.79 6.35 8.46; H45 10.77 9.09 6.04; H46 12.44 8.54 6.24; H47 12.05 10.26 6.35"}, {"state": "TiF₄", "formula": "TiF₄", "bonded_neighbours_Å": {"Ti1": "F4 1.75, F5 1.75, F3 1.75, F2 1.75"}, "bader_charges_e": {"Ti1": 2.42, "F5": -0.61}}]}, "notes_on_the_results": {"doubts": ["In the surface with 3 Me₂amd on its Ti atom and 3 F fewer the ligands come within 2.6 Å of their periodic images, so its energy is that of a crowded layer."]}, "run_times": ["r²SCAN+rVV10 relaxation in our DFT code, with the learned potential PET-MAD choosing the steps, 18 runs (151 to 198 atoms): 128 to 2,902 s each on 16 vCPUs (AMD EPYC, AMD EPYC 9755, Intel Xeon).", "r²SCAN+rVV10 single point in our DFT code, with a search for lower electronic states, 18 runs (151 to 198 atoms): 358 to 2,793 s each on 16 vCPUs (AMD EPYC, AMD EPYC 9755, Intel Xeon, Intel Xeon 6975P-C).", "search for low forms with the learned potential PET-MAD and D3(BJ), 9 runs (151 to 198 atoms): 2,353 to 7,332 s each on 16 vCPUs (AMD EPYC, Intel Xeon).", "search for low forms with the learned potential PET-MAD and D3(BJ) (156 atoms): 3,564 s on 32 vCPUs (AMD EPYC).", "rev-vdW-DF2 single point in our DFT code, with a search for lower electronic states, 5 runs (151 to 198 atoms): 239 to 597 s each on 16 vCPUs (AMD EPYC, AMD EPYC 9755, Intel Xeon).", "RPBE single point in our DFT code, with a search for lower electronic states, 5 runs (151 to 198 atoms): 280 to 506 s each on 16 vCPUs (AMD EPYC, AMD EPYC 9755).", "HSE06-D3(BJ) single point in our DFT code, with a search for lower electronic states (156 atoms): 48 s on one H200.", "ωB97M-V single point in our DFT code, with a search for lower electronic states (156 atoms): 125 s on one H200.", "HSE06-D3(BJ) single point in our DFT code, with a search for lower electronic states, 4 runs (151 to 198 atoms): 55 to 63 s each on one H100.", "ωB97M-V single point in our DFT code, with a search for lower electronic states, 4 runs (151 to 198 atoms): 136 to 190 s each on one H100.", "search for a molecule's low forms with the learned potential OrbMol-v2, 4 runs (2 to 47 atoms): 13 to 341 s each on 8 vCPUs (AMD EPYC, Intel Xeon).", "r²SCAN+rVV10 relaxation of a molecule in our DFT code, with the learned potential OrbMol-v2 choosing the steps, 6 runs (2 to 47 atoms): 12 to 244 s each on 16 vCPUs (AMD EPYC).", "r²SCAN+rVV10 single point of a molecule in our DFT code, with a search for lower electronic states, 4 runs (2 to 16 atoms): 32 to 60 s each on 8 vCPUs (AMD EPYC).", "rev-vdW-DF2 single point of a molecule in our DFT code, with a search for lower electronic states, 3 runs (2 to 16 atoms): 18 to 47 s each on 8 vCPUs (AMD EPYC).", "RPBE single point of a molecule in our DFT code, with a search for lower electronic states, 3 runs (2 to 16 atoms): 9 to 29 s each on 8 vCPUs (AMD EPYC).", "HSE06-D3(BJ) single point of a molecule in our DFT code, with a search for lower electronic states (16 atoms): 27 s on 16 vCPUs (AMD EPYC).", "ωB97M-V single point of a molecule in our DFT code, with a search for lower electronic states (16 atoms): 129 s on 16 vCPUs (AMD EPYC).", "HSE06-D3(BJ) single point of a molecule in our DFT code, with a search for lower electronic states (2 atoms): 19 s on 8 vCPUs (AMD EPYC).", "ωB97M-V single point of a molecule in our DFT code, with a search for lower electronic states (2 atoms): 66 s on 8 vCPUs (AMD EPYC).", "r²SCAN+rVV10 single point of a molecule in our DFT code, with a search for lower electronic states, 2 runs (47 atoms): 167 to 271 s each on 16 vCPUs (Intel Xeon, Intel Xeon 6975P-C).", "rev-vdW-DF2 single point of a molecule in our DFT code, with a search for lower electronic states (47 atoms): 92 s on 16 vCPUs (Intel Xeon 6975P-C).", "RPBE single point of a molecule in our DFT code, with a search for lower electronic states (47 atoms): 47 s on 16 vCPUs (Intel Xeon 6975P-C).", "HSE06-D3(BJ) single point of a molecule in our DFT code, with a search for lower electronic states (47 atoms): 13 s on one H100.", "ωB97M-V single point of a molecule in our DFT code, with a search for lower electronic states (47 atoms): 39 s on one H100.", "HSE06-D3(BJ) single point of a molecule in our DFT code, with a search for lower electronic states (5 atoms): 11 s on one H200.", "ωB97M-V single point of a molecule in our DFT code, with a search for lower electronic states (5 atoms): 10 s on one H200."]}